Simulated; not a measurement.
{"formula": "C10H12N2O2S", "space_group": "P-1", "property": "refractive index and optical absorption", "method": {"name": "r²SCAN+rVV10 by independent particles, moved to HSE06's gap, without excitons, local fields, phonons or spin–orbit coupling", "program": "dft", "known_error": "In our tests on three crystals of molecules or rare-gas atoms the refractive index was 6 to 9% too high, partly because their relaxed cells are denser than the measured ones."}, "notes": ["Local fields, which are strong in a molecule or a molecular ion, would lower the index most along its bonds, and can halve the birefringence, though they hardly changed a carbonate's.", "The onsets rest on HSE06's gap, which is too narrow in such crystals, and leave out excitons, which lower a real edge and so take back much of that error, or reverse it. In our two tests, that gap lay 0.3 and 0.4 eV above the measured edge of absorption.", "Coordinates of k are in the reciprocal axes of the conventional cell.", "The remaining notes are on the crystal's structure and ground state.", "In a crystal of molecules, the gap in r²SCAN+rVV10 was typically 35 to 45% narrower than by G₀W₀ in our tests."], "values": {"refractive_index_at_long_wavelengths": 1.74, "electronic_permittivity": 3.02, "refractive_index_at_589_nm": 1.78, "refractive_index_at_589_nm_by_polarisation": {"at 37° from c": 1.69, "at 50° from a": 1.77, "another way at 50° from a": 1.87}, "birefringence_at_long_wavelengths": 0.161, "birefringence_at_589_nm": 0.177, "abbe_number": 25, "onset_of_direct_absorption_at_1_per_μm_eV": 4.54, "onset_above_band_gap_eV": 0.18, "onset_of_direct_absorption_at_10_per_μm_eV": 4.76, "direct_absorption_at_589_nm_per_μm": 0, "efficiency_of_an_ideal_solar_cell_0.5_μm_thick_by_direct_absorption_percent": 0.0}, "structure": {"cell": {"a": 5.62, "b": 10.112, "c": 10.141, "alpha": 109.39, "beta": 95.83, "gamma": 100.39}, "sites": [["C", "2i", 0.0195, 0.1983, 0.4748], ["C", "2i", 0.0619, 0.9467, 0.7749], ["C", "2i", 0.1216, 0.8458, 0.6596], ["C", "2i", 0.1154, 0.7578, 0.0765], ["C", "2i", 0.1421, 0.9981, 0.2456], ["C", "2i", 0.2225, 0.1418, 0.4943], ["C", "2i", 0.2846, 0.0418, 0.3794], ["C", "2i", 0.2935, 0.5073, 0.3432], ["C", "2i", 0.3433, 0.365, 0.2584], ["C", "2i", 0.403, 0.7186, 0.9063], ["H", "2i", 0.029, 0.7253, 0.4344], ["H", "2i", 0.1714, 0.9833, 0.8799], ["H", "2i", 0.1537, 0.5641, 0.9409], ["H", "2i", 0.1393, 0.488, 0.3971], ["H", "2i", 0.189, 0.2978, 0.175], ["H", "2i", 0.2808, 0.8025, 0.675], ["H", "2i", 0.245, 0.5649, 0.2742], ["H", "2i", 0.3285, 0.1748, 0.6], ["H", "2i", 0.3578, 0.9356, 0.086], ["H", "2i", 0.3876, 0.3036, 0.3242], ["H", "2i", 0.4426, -0.0032, 0.3916], ["H", "2i", 0.4532, 0.5749, 0.4229], ["O", "2i", 0.4476, 0.6047, 0.8086], ["O", "2i", 0.4915, 0.1567, 0.0676], ["N", "2i", 0.2144, 0.8989, 0.1285], ["N", "2i", 0.2156, 0.6738, 0.9698], ["S", "2i", 0.1225, 0.3221, 0.8679]], "relaxed_in": "r²SCAN+rVV10", "starting_structure": "a measured one from the Crystallography Open Database"}, "ground_state": {"method": "r²SCAN+rVV10", "program": "dft", "energy_above_hull_meV_per_atom": 174, "magnetic_order": "none"}, "notes_on_the_results": {"notes": ["Every transition is moved up by 0.86 eV, which makes the least direct gap 4.38 eV, as in HSE06. The band gap in HSE06 is 4.36 eV, and without phonons nothing is absorbed between the two.", "The transition across r²SCAN+rVV10's least direct gap, at the zone-boundary point k = (0.5, 0, 0), is forbidden or nearly so: its Kane energy 2|p|²/m is under 0.01 eV. The first transition at that point whose mean Kane energy is 1 eV or more lies 0.36 eV higher.", "Some polarisation reaches 1 per μm at 4.42 eV, and at 4.95 eV all of them do, a spread of 0.53 eV. The first polarisation lies at 46° from b and the last at 47° from b, 88° apart. In between, the strongest absorption falls back to 1.8 per μm, at 4.51 eV.", "Up to 11 eV, the mean ε₂, smoothed by 0.1 eV, has peaks of 2.9 at 5.0 eV, 6.0 at 6.3 eV and 1.8 at 9.2 eV.", "The remaining notes are on the crystal's structure and ground state.", "Its volume ends 8% smaller than in the measured structure from which it began. The calculation leaves out thermal and zero-point expansion."]}, "run_times": {"this_property": ["HSE06 single point with band energies (54 atoms, 12 k-points, bands at 4 k-points): 26 s on 16 vCPUs (AMD EPYC).", "r²SCAN+rVV10 single point with independent-particle optics (54 atoms, 40 k-points, 20-point k-mesh for the optics, 209 bands, k·p interpolation between the k-points): 38 s on 16 vCPUs (AMD EPYC).", "r²SCAN+rVV10 single point with independent-particle optics (54 atoms, 40 k-points, 1 k-point for the optics, 81 empty bands): 34 s on 16 vCPUs (AMD EPYC).", "Together these used 26 vCPU-minutes."]}}